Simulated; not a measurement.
{"formula": "Cs2SrCd2S4", "space_group": "C2/m", "property": "relaxed structure and formation energy", "method": {"name": "r²SCAN+rVV10", "program": "dft"}, "notes": ["A learned potential took the relaxation's first steps, and DFT finished it. No distortion of lower symmetry was looked for, except any that an order of spins or orbitals brings, so the crystal may be unstable against one.", "The hull is built from a list of measured and predicted phases of these elements, in the same method. Most of those were relaxed by a learned potential and then loosely by DFT, which in a few left the potential's cell as it was.", "A label such as S1 counts that element's sites, in the structure's order.", "Our list of phases has no other structure of this formula, so none was compared.", "The gap in r²SCAN+rVV10 is typically 20 to 30% too narrow, by our tests."], "values": {"formation_energy_eV_per_atom": -1.423, "energy_above_hull_meV_per_atom": 5, "cohesive_energy_eV_per_atom": 3.47, "band_gap_eV": 2.36, "gap_is_direct": true, "least_direct_gap_eV": 2.36, "density_g_per_cm3": 4.37, "volume_Å3_per_atom": 29.86, "magnetic_order": "none", "dimensions_of_bonding": 3, "is_polar": false, "nearest_neighbours_Å": {"Cd–S": 2.47, "Sr–S": 2.97, "Cs–S": 3.58}, "neighbours": {"Cs": "7 S at 3.58 to 3.68 Å", "Sr": "6 S (4 at 2.97 and 2 at 3.15 Å) [SrS₆ octahedron]", "Cd": "4 S (1 at 2.47, 2 at 2.60 and 1 at 2.65 Å) [CdS₄ tetrahedron, angles 102 to 115°]", "S1": "3 Cd (2 at 2.60 and 1 at 2.65 Å), 1 Sr at 3.15 Å and 3 Cs (1 at 3.67 and 2 at 3.68 Å)", "S2": "1 Cd at 2.47 Å, 2 Sr at 2.97 Å and 4 Cs (2 at 3.58 and 2 at 3.59 Å)"}, "shortest_distances_of_other_pairs_Å": {"Cd–Cd": 3.3, "Sr–Cd": 3.55, "Cs–Cs": 3.96, "Cs–Cd": 3.99}, "lowest_mixture_of_other_formulas": [{"formula": "Cs2Cd3S4", "space_group": "Ibam", "share_of_atoms": 0.5, "formation_energy_eV_per_atom": -1.071, "structure_is_by_analogy": true}, {"formula": "Cs2CdS2", "space_group": "Ibam", "share_of_atoms": 0.278, "formation_energy_eV_per_atom": -1.222, "structure_is_from": "OQMD"}, {"formula": "SrS", "space_group": "Fm-3m", "share_of_atoms": 0.222, "formation_energy_eV_per_atom": -2.489, "structure_is_from": "the Materials Project"}], "energy_above_that_mixture_meV_per_atom": 5}, "structure": {"cell": {"a": 16.247, "b": 4.286, "c": 8.155, "beta": 108.84}, "sites": [["Cs", "4i", 0.1272, 0, 0.5424], ["Sr", "2a", 0, 0, 0], ["Cd", "4i", 0.3302, 0, 0.0255], ["S", "4i", 0.2043, 0, 0.1656], ["S", "4i", 0.4788, 0, 0.2352]], "relaxed_in": "r²SCAN+rVV10", "before_relaxation": {"source": "a calculated one from the Alexandria database", "space_group": "C2/m", "cell": {"a": 16.565, "b": 4.345, "c": 8.289, "beta": 108.8}, "sites": [["Cs", "4i", 0.1259, 0, 0.5424], ["Sr", "2a", 0, 0, 0], ["Cd", "4i", 0.33, 0, 0.0252], ["S", "4i", 0.2045, 0, 0.1645], ["S", "4i", 0.4778, 0, 0.2317]]}}, "notes_on_the_results": {"notes": ["Through its 6 S, Sr shares edges with 2 Sr and 4 Cd, and corners with 2 Cd. Through its 4 S, Cd shares edges with 2 Sr and 2 Cd, and corners with 1 Sr and 2 Cd (Cd–S–Cd 111°). That count leaves out Cs.", "The formation energy is relative to bcc Cs, fcc Sr (ferromagnetic in r²SCAN+rVV10, unlike the real metal; the moments lower that metal by about 8 meV per Sr atom), hcp Cd and orthorhombic S₈.", "No moments survive from a start with parallel spins.", "The band gap is direct, at Γ."], "on_the_method": {"known_error": "On compounds with a large volume per atom in our tests, it missed measured formation enthalpies by 0.06 eV per atom and volumes by 1.7% on average. Its competing phases and elements may have used any of our builds. Put on one zero, their energies agreed within 0.13 meV per atom in nine of ten, but about one magnetic run in fifty ended in another state."}}, "run_times": {"relaxation_and_ground_state": ["The learned potential PET-MAD, first guess at the structure, which DFT may not use (9 atoms): 10 s on 4 vCPUs (Intel Xeon).", "r²SCAN+rVV10 single point (9 atoms, 36 k-points, spin-polarised): 14 s on 4 vCPUs (Intel Xeon).", "r²SCAN+rVV10 single point (9 atoms, 160 k-points): 6 s on 16 vCPUs (AMD EPYC).", "r²SCAN+rVV10 relaxation (9 atoms, 36 k-points, 6 steps): 5 s on 16 vCPUs (AMD EPYC).", "r²SCAN+rVV10 single point with band energies (9 atoms, 36 k-points, bands at 85 k-points): 11 s on 16 vCPUs (Intel Xeon).", "r²SCAN+rVV10 single point with band energies (9 atoms, 36 k-points, bands at 5 k-points): 14 s on 4 vCPUs (Intel Xeon).", "Together these used 8.4 vCPU-minutes."]}}